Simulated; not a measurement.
{"formula": "Ti3MnCo2", "space_group": "P4/mmm", "property": "Bader charges", "method": {"name": "r²SCAN, with Bader's analysis of the density", "program": "our DFT code", "known_error": "In our tests on over 100 crystals, our DFT code's and VASP's mean charges of an element differed by 0.01 e in the median, and by about 0.3 e at most, in perchlorates, where our DFT code's match a calculation with all the electrons."}, "notes": ["Sites are numbered by element in the order of the structure's list, and are given only where an element's atoms differ by 0.05 e or more.", "A Bader charge is not an oxidation state: in a salt it's usually smaller, and in an alloy it also counts how the atoms share the space.", "Our own script averages the atoms' charges, and gives any maximum of the density on a bond between two like atoms of a non-metal or metalloid to those atoms.", "Electrons between the atoms, as in an electride, count as an atom's unless the density has a maximum there.", "The remaining notes are on the crystal's structure and ground state.", "r²SCAN puts the magnetic metals Cr, Fe and Co too low in energy beside many of their compounds, so one that has been made can seem unstable, most of all where that element is among its competing phases.", "r²SCAN can give a metal moments that are too large, or that the real one lacks, and can choose the wrong order."], "structure": {"cell": {"a": 2.973, "c": 8.926}, "sites": [["Ti", "1a", 0, 0, 0], ["Ti", "2g", 0, 0, 0.3395], ["Mn", "1d", 0.5, 0.5, 0.5], ["Co", "2h", 0.5, 0.5, 0.1646]], "relaxed_in": "r²SCAN", "starting_structure": "a calculated one from the Open Quantum Materials Database"}, "values": {"mean_charges_e": {"Ti": 1.27, "Mn": -1.24, "Co": -1.28}, "charges_of_unlike_sites_e": {"Ti1": 1.32, "Ti2": 1.24}, "mean_basin_volumes_Å3": {"Ti": 9.8, "Mn": 16.1, "Co": 16.6}}, "ground_state": {"method": "r²SCAN", "program": "our DFT code", "energy_above_hull_meV_per_atom": 2, "magnetic_order": "ferromagnetic"}, "run_times": {"this_property": ["Our DFT code, r²SCAN single point with Bader charges (6 atoms, 1,152 k-points, spin-polarised): 96 s on 4 vCPUs (AMD EPYC)."]}}